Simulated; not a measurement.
{"formula": "Pb5ZrTi4O15", "space_group": "Cmm2", "property": "point defect", "of": {"defect": "Al on Zr's site"}, "method": {"name": "r²SCAN supercell at one k-point, searched from several starting structures in PBEsol, corrected for its size, and set against HSE06's band edges", "program": "VASP 6.6.1, with our DFT code for the band edges and the permittivity, and pydefect 0.10.1 for the correction", "known_error": "Twenty-four acceptors' levels were 0.26 eV from measured ones on average, and mostly too deep, and localised holes were up to 0.8 eV too deep; formation energies were 0.5 eV off for Schottky and Frenkel pairs, nearly all in halides, and a like calculation of neutral oxygen vacancies was 0.8 eV off."}, "notes": ["Charges from +3 to −1 were calculated, in a supercell of 100 atoms whose images lie 10.4 Å apart. There, at one mean-value k-point, away from Γ, VASP relaxed 15 defect structures with PBEsol, and then, with r²SCAN, the best at each charge that the defect held. A relaxation stops, often at its first step in the second functional, once it is predicted to gain under 4 meV more in the first or 8 meV in the second, and that gain is counted. One that runs out of steps may have up to 50 meV left. The size correction (after Kumagai and Oba) uses a static permittivity of 19 to 84 by axis.", "Only the nearest neighbours are listed, so longer bonds may be left out. In such a compound of Pb and Ti, HSE06's gap may be too wide as well as too narrow, and the levels' depths err with it. The edges' error also passes into the formation energies of charged states, and of those with a shallow or localised carrier.", "The remaining notes are on the crystal's structure and ground state.", "The gap in r²SCAN is typically 20 to 30% too narrow, by our tests."], "caution": "Some of these results are doubtful; see the notes after them.", "structure": {"cell": {"a": 5.526, "b": 27.645, "c": 4.381}, "sites": [["Pb", "2a", 0, 0, 0], ["Pb", "4e", 0, 0.2004, -0.0056], ["Pb", "4e", 0, 0.3974, 0.9962], ["Zr", "2b", 0, 0.5, 0.4433], ["Ti", "4e", 0, 0.1025, 0.4478], ["Ti", "4e", 0, 0.2991, 0.4461], ["O", "2b", 0, 0.5, 0.8924], ["O", "4c", 0.25, 0.25, 0.3507], ["O", "4e", 0, 0.103, 0.8459], ["O", "4e", 0, 0.2997, 0.8443], ["O", "8f", 0.2403, 0.0529, 0.3517], ["O", "8f", 0.2484, 0.3485, 0.3477]], "relaxed_in": "r²SCAN", "starting_structure": "a calculated one from the Materials Project"}, "values": {"host_band_gap_eV": 3.21, "stable_charges": [0, -1], "further_charges_may_be_stable": true, "transition_levels": [{"charges": "0/-1", "above_valence_band_eV": 0.15, "below_conduction_band_eV": 3.05, "kind": "hole localised at the defect"}], "formation_energy_with_fermi_level_at_valence_band_top_eV": {"0": 1.57, "-1": 1.72}, "formation_energy_with_fermi_level_in_mid_gap_eV": 0.12, "growth_for_these_energies": {"favours_the_defect": "most", "chemical_potentials_from_elements_at_0_K_eV": {"Al": -6.62, "Zr": -9.03}, "in_equilibrium_with": ["the phases into which the crystal would decompose, in its place", "O₂ gas at 1000 K and 1 bar", "solid ZrO₂ from the Materials Project", "solid Al₂O₃ from the Materials Project"]}, "unpaired_electrons": {"0": 1, "-1": 0}, "capture_of_a_carrier": {"charge_before": 0, "captures": "electron", "zero_phonon_line_eV": 3.05, "relaxation_energy_eV": 0.93, "mean_phonon_energy_meV": 41, "huang_rhys_factor": 22.6, "classical_barrier_to_nonradiative_capture_eV": 1.22, "emission_peak_if_radiative_eV": 2.13, "emission_width_at_300_K_eV": 0.57}}, "ground_state": {"method": "r²SCAN", "program": "our DFT code", "energy_above_hull_meV_per_atom": 10, "magnetic_order": "none"}, "notes_on_the_results": {"notes": ["Aligned by the mean electrostatic potential, HSE06's valence-band top lies 0.38 eV below r²SCAN's, and its conduction-band bottom 0.53 eV above r²SCAN's, whose gap is 2.29 eV with the supercell's settings. These values leave out spin–orbit coupling, which narrows the ground state's gap by 0.03 eV. Unless it is said below, a deep level stays put while those edges move, so its depth changes by that edge's shift.", "At the level (0/−1) the hole is localised on a single O (one with 1 Al, 1 Pb and 1 Zr neighbours). Its energy is taken from the orbital that it empties, in the distorted cell with that orbital filled, since r²SCAN would spread it out, and moves with the valence-band top from r²SCAN to HSE06. It isn't known whether the defect can turn positive, since no starting structure put a second hole into the first one's distortion.", "At a charge of −1, it has 5 O at 1.81 to 1.95 Å, where Zr had 5 O at 1.97 to 2.09 Å. At a charge of 0 the defect has the localised hole. 70% of its orbital is on one O. The O's bond to Al, of 1.81 Å, lengthens by 0.07 Å, its bond to Zr, of 2.54 Å, lengthens by 0.27 Å, and its bond to Pb, of 2.64 Å, lengthens by 0.19 Å.", "These energies put the crystal 10 meV per atom above its competing phases of other formulas, which is within the functional's error, so it is taken as level with them, which narrows the chemical potentials' range or fixes them.", "At a charge of 0 the defect can capture an electron from the conduction-band bottom, which frees 3.05 eV. The atoms then move, by 4.6 amu^½ Å in mass-weighted distance, and give 0.93 eV to phonons, so the emission peaks at 2.13 eV. Of that relaxation, 0.26 eV is the correction for the cell's size, mostly for the ions' polarisation beyond it. The motion and its forces are only those within the cell. By the forces that set off that motion, the phonons' mean energy is 41 meV, and so the Huang–Rhys factor is 23. That makes the band 0.46 eV wide at half its height in the cold, and 0.57 eV at 300 K. The two states' parabolas cross 1.2 eV up, which is the classical barrier to capture without light. Any error in HSE06's gap passes into these energies. Stiff modes rule the phonons' mean energy, so the Huang–Rhys factor is a lower bound. In our tests in GaN, this method's emission peaks were 0.15 to 0.9 eV too low.", "These further numbers aren't settled. States at a charge of +3 and +1 aren't counted, since this method can't put a further, loosely held hole on the same footing as the trapped first one. If they are counted, then by r²SCAN's own states, at +3, +2, +1, 0 and −1, without the trapped one, (+3/+1) lies 0.03 eV above the valence-band top, and (+1/−1) lies 0.11 eV above the valence-band top.", "O₂ is taken as no richer than at 1000 K and 1 bar, and all else is at 0 K. With the Fermi level less than 1.48 eV below the conduction-band bottom its energy is below zero, so it would form until it had pushed the Fermi level back."]}, "run_times": {"this_property": ["Our DFT code, r²SCAN single point (25 atoms, 30 k-points): 22 s on 4 vCPUs (AMD EPYC).", "Our DFT code, HSE06 single point with band energies (25 atoms, 30 k-points, bands at 4 k-points): 4.1 min on 16 vCPUs (AMD EPYC).", "Our DFT code, r²SCAN single point with band energies (25 atoms, 72 k-points, bands at 4 k-points): 44 s on 4 vCPUs (AMD EPYC).", "Our DFT code, r²SCAN DFPT Γ-point phonons, permittivity and Born charges with their ground state (25 atoms, 30 k-points, further k-points of its own for the field's response): 2.4 min on 16 vCPUs (AMD EPYC).", "Our DFT code, r²SCAN DFPT Γ-point phonons with their ground state (25 atoms, 100 k-points): 3.1 min on 16 vCPUs (AMD EPYC).", "pydefect, finite-size charge corrections, 24 runs: 2 to 5 s each on 4 vCPUs, summing to 70 s.", "Its runs, timed or not, include those on the perfect crystal, and any on an element, but not those behind its hull of competing phases."]}}